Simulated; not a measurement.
{"formula": "BaPdTeO6", "space_group": "P312", "property": "lattice thermal conductivity", "of": {"temperature_K": 600}, "method": {"name": "the phonons' Boltzmann equation with three-phonon, four-phonon and isotope scattering, and wave-like tunnelling between branches, on forces from r²SCAN", "program": "The DFT code, phono3py 4.13 and FourPhonon 1.3, with our own scripts for the force constants", "known_error": "In our test of r²SCAN near 300 K on 44 crystals that are bonded in three dimensions, it lay typically 13% above single crystals' measured values and 50% above polycrystals', and one in ten was off by a factor of 2."}, "notes": ["The crystal is taken as perfectly ordered, and any mixing of its elements on one kind of site, as in a solid solution, would usually lower the conductivity, and greatly if their masses differ widely.", "The conductivity is a mean over directions, for the perfect lattice as it is at 0 K, whether or not that survives to this temperature.", "The force constants were fitted to the forces in 158 randomly displaced supercells, with Born charges found by perturbation theory with r²SCAN.", "The strongest bonds set the cubic forces' share, which says little of a loosely held atom.", "The carriers' medians are weighted by the heat that each mode carries, and that of the free path needn't be the product of the other two. These medians follow whichever modes still carry the heat, so more scattering can raise them.", "The carriers' speed along a direction is only its part that way, and the figures that name no direction are of the mean.", "Branches are counted from the lowest at each wavevector.", "The phonons' mesh has 1,089 wavevectors, and a listed mode's share of the heat is that of all its equivalent wavevectors together. The modes nearest Γ also stand for the longer waves that the mesh misses, so their shares, and those of the lowest frequencies, depend on the mesh.", "Tunnelling between branches is in the conductivity, and is left out of the shares of the heat and of the medians.", "Wavevectors q are in the reciprocal axes of the conventional cell.", "The values leave out spin–orbit coupling.", "The remaining notes are on the crystal's structure and ground state.", "In our tests on compounds of Rh, Ir, Pd, Pt or Au with oxygen or a halogen, the gap in r²SCAN was typically 30 to 50% narrower than HSE06's, which may itself be too wide."], "values": {"conductivity_W_per_m_K": 4.0, "conductivity_by_axis_W_per_m_K": {"a": 4.9, "b": 4.9, "c": 2.2}, "isotopically_pure_conductivity_W_per_m_K": 4.0, "conductivity_in_100_nm_grains_W_per_m_K": 3.4, "conductivity_by_axis_within_one_100_nm_grain_W_per_m_K": {"a": 4.2, "b": 4.2, "c": 1.7}, "frequency_below_which_heat_is_carried_in_100_nm_grains_cm-1": {"50%": 86, "90%": 283}, "percent_of_heat_by_the_lowest_three_branches_in_100_nm_grains": 54, "lattice_thermal_diffusivity_mm2_per_s": 1.6, "isochoric_heat_capacity_MJ_per_m3_K": 2.49, "heat_carriers": {"median_free_path_nm": 10, "median_speed_km_per_s": 2.5, "median_lifetime_ps": 5.4, "percent_of_heat_capacity_that_carries_half_the_heat": 3.7}, "heat_carriers_along_the_best_direction": {"median_speed_km_per_s": 2.0, "median_lifetime_ps": 4.6, "percent_of_heat_capacity_that_carries_half_the_heat": 2.6}, "heat_carriers_along_the_worst_direction": {"median_speed_km_per_s": 1.7, "median_lifetime_ps": 7.3, "percent_of_heat_capacity_that_carries_half_the_heat": 0.63}, "frequency_below_which_heat_is_carried_cm-1": {"50%": 73, "90%": 267}, "percent_of_heat_by_frequency_cm-1": {"0 to 50": 29, "50 to 100": 36, "100 to 150": 10, "150 to 200": 10, "200 to 250": 5, "250 to 300": 5, "300 to 350": 4, "over 350": 3}, "percent_of_heat_by_branch": {"1": 16, "2": 21, "3": 23, "4": 4, "5": 2, "6": 9, "7 to 27": 25}, "modes_that_carry_the_most_heat": [{"branch": 3, "at": "q = (1/11, 0, 0)", "equivalent_wavevectors": 6, "frequency_cm-1": 39, "speed_km_per_s": 5.6, "lifetime_ps": 27, "percent_of_heat": 6.6}, {"branch": 2, "at": "q = (1/11, 0, 1/9)", "equivalent_wavevectors": 12, "frequency_cm-1": 26, "speed_km_per_s": 2.8, "lifetime_ps": 29, "percent_of_heat": 3.0}, {"branch": 3, "at": "q = (1/11, 0, 1/9)", "equivalent_wavevectors": 12, "frequency_cm-1": 46, "speed_km_per_s": 5.1, "lifetime_ps": 8.1, "percent_of_heat": 2.8}, {"branch": 3, "at": "q = (0, 0, 1/9)", "equivalent_wavevectors": 2, "frequency_cm-1": 29, "speed_km_per_s": 4.5, "lifetime_ps": 34, "percent_of_heat": 1.9}, {"branch": 1, "at": "q = (1/11, 0, 1/9)", "equivalent_wavevectors": 12, "frequency_cm-1": 24, "speed_km_per_s": 3.0, "lifetime_ps": 11, "percent_of_heat": 1.4}, {"branch": 3, "at": "q = (1/11, 1/11, 0)", "equivalent_wavevectors": 6, "frequency_cm-1": 64, "speed_km_per_s": 4.7, "lifetime_ps": 8.9, "percent_of_heat": 1.2}, {"branch": 3, "at": "q = (2/11, 0, 1/9)", "equivalent_wavevectors": 12, "frequency_cm-1": 75, "speed_km_per_s": 3.8, "lifetime_ps": 6.7, "percent_of_heat": 1.0}, {"branch": 2, "at": "q = (1/11, 1/11, 0)", "equivalent_wavevectors": 6, "frequency_cm-1": 34, "speed_km_per_s": 2.9, "lifetime_ps": 20, "percent_of_heat": 1.0}], "heat_capacity_weighted_anharmonic_linewidth_percent_of_frequency": 1.8, "cubic_forces_at_classical_thermal_displacements_percent_of_harmonic": 19, "four_phonon_percent_of_heat_carrying_phonons_scattering": 11, "tunnelling_percent_of_conductivity": 6}, "structure": {"cell": {"a": 5.22, "c": 5.841}, "sites": [["Ba", "1a", 0, 0, 0], ["Pd", "1d", "1/3", "2/3", 0.5], ["Te", "1f", "2/3", "1/3", 0.5], ["O", "6l", 0.3798, 0.0095, 0.6873]], "relaxed_in": "r²SCAN", "starting_structure": "a calculated one from the Alexandria database"}, "ground_state": {"method": "r²SCAN", "program": "dft", "energy_above_hull_meV_per_atom": 0, "magnetic_order": "none"}, "notes_on_the_results": {"notes": ["The conductivity would be 13% higher without four-phonon scattering, and unchanged in the relaxation-time approximation.", "Our own correction for the longest sound waves, which phono3py's mesh samples poorly, gives 7% of the conductivity.", "The grains' walls are taken to scatter every phonon. The conductivity in grains includes 0.25 W/(m K) of tunnelling, which was calculated again with the walls' scattering added to the modes' widths. The values by axis within one grain include tunnelling.", "Tunnelling isn't calculated again for the mean values without four-phonon scattering and with one isotope of each element, but is held at 0.24 W/(m K).", "By the fitted force constants, the lowest optical mode at Γ is 93 cm⁻¹, moving the atoms mostly perpendicular to c, with 70% of its kinetic energy on Ba and 11% on Te; and the lowest mode of the waves that double the cell, at L, is 50 cm⁻¹, moving the atoms mostly perpendicular to c, with 47% of its kinetic energy on Ba, 19% on Te, 19% on O and 14% on Pd. A mode can be low because its atoms are heavy, so these shares needn't show which atom is held most loosely.", "A separate calculation of its harmonic spectrum, by frozen waves, found no imaginary mode at its own wavevectors."]}, "run_times": {"this_property": ["Drawing of randomly displaced supercells: 1 s on 4 vCPUs (Intel Xeon).", "r²SCAN single point, 146 runs: from 9 s (27 atoms, 2×2×2 k-mesh) to 34 s (45 atoms, 2×2×2 k-mesh) on 4 vCPUs (AMD EPYC), summing to 46 min.", "r²SCAN single point, 16 runs (45 atoms): from 9 s to 14 s (both of those: 9 k-points) on 16 vCPUs, summing to 3.0 min.", "r²SCAN DFPT permittivity and Born charges with their ground state (9 atoms, 5×5×5 k-mesh, further k-points of its own for the field's response): 51 s on 4 vCPUs (Intel Xeon Platinum 8124M).", "phono3py and FourPhonon, phonon Boltzmann transport with three-phonon scattering and randomly sampled four-phonon processes, after a fit of force constants to given forces (9 atoms, 1,089 three-phonon q-points): 5.1 min on 16 vCPUs (Intel Xeon).", "Together these used 5.3 vCPU-hours."]}}